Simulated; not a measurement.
{"formula": "LaP2", "space_group": "Cc", "property": "infrared spectrum", "method": {"name": "r²SCAN, from the harmonic vibrations at Γ and the Born charges", "program": "dft", "known_error": "In our tests of r²SCAN on 200 measured infrared and Raman lines of 41 crystals, half of the frequencies were within 1.6% and nine in ten within 7%, soft ones worst, but no intensity was compared with a measurement."}, "notes": ["By symmetry, the optical modes are 34A′ + 35A″, seen in both Raman and infrared spectra.", "Only a few kinds of bond are examined in naming a mode's motion, so it may also stretch others.", "The lines are at their harmonic, transverse frequencies. Stability away from Γ wasn't calculated. Intensities are areas, averaged over directions and for a mole of the formula as it's written. A relative one has the largest as 100. Brackets give the direction of the field that is absorbed. Only the main shares of the kinetic energy are given."], "caution": "Some of these results are doubtful; see the notes after them.", "structure": {"cell": {"a": 12.598, "b": 14.034, "c": 8.881, "beta": 134.65}, "sites": [["La", "4a", 0, 0.0376, 0], ["La", "4a", 0.1036, 0.4572, 0.9107], ["La", "4a", 0.1766, 0.2279, 0.7529], ["La", "4a", 0.3802, 0.1919, 0.5569], ["P", "4a", 0.0639, 0.1332, 0.3556], ["P", "4a", 0.2046, 0.3794, 0.3185], ["P", "4a", 0.294, 0.1289, 0.1459], ["P", "4a", 0.3135, 0.0346, 0.9538], ["P", "4a", 0.3213, 0.3722, 0.6552], ["P", "4a", 0.3954, 0.3691, 0.105], ["P", "4a", 0.4619, 0.2443, 0.3068], ["P", "4a", 0.4652, 0.1152, 0.9607]], "relaxed_in": "r²SCAN", "starting_structure": "a measured one from the Crystallography Open Database"}, "values": {"infrared_active_lines": 69, "strongest_line_cm-1": 160, "its_intensity_km_per_mol": 100, "total_intensity_km_per_mol": 1416, "highest_polar_longitudinal_frequency_cm-1": 445, "lines": [{"frequency_cm-1": 70, "symmetry": "A′ (⊥ b)", "relative_intensity": 0, "raman_active": true, "kinetic_energy": "La 91%"}, {"frequency_cm-1": 75, "symmetry": "A″ (∥ b)", "relative_intensity": 1, "raman_active": true, "kinetic_energy": "La 90%"}, {"frequency_cm-1": 82, "symmetry": "A″ (∥ b)", "relative_intensity": 0, "raman_active": true, "kinetic_energy": "La 91%"}, {"frequency_cm-1": 82, "symmetry": "A′ (⊥ b)", "relative_intensity": 4, "raman_active": true, "kinetic_energy": "La 88%"}, {"frequency_cm-1": 86, "symmetry": "A′ (⊥ b)", "relative_intensity": 1, "raman_active": true, "kinetic_energy": "La 94%"}, {"frequency_cm-1": 87, "symmetry": "A″ (∥ b)", "relative_intensity": 2, "raman_active": true, "kinetic_energy": "La 94%"}, {"frequency_cm-1": 88, "symmetry": "A″ (∥ b)", "relative_intensity": 3, "raman_active": true, "kinetic_energy": "La 78%, P 22%"}, {"frequency_cm-1": 93, "symmetry": "A″ (∥ b)", "relative_intensity": 0, "raman_active": true, "kinetic_energy": "La 84%, P 16%"}, {"frequency_cm-1": 94, "symmetry": "A″ (∥ b)", "relative_intensity": 0, "raman_active": true, "kinetic_energy": "La 87%"}, {"frequency_cm-1": 98, "symmetry": "A′ (⊥ b)", "relative_intensity": 0, "raman_active": true, "kinetic_energy": "La 92%"}, {"frequency_cm-1": 99, "symmetry": "A′ (⊥ b)", "relative_intensity": 0, "raman_active": true, "kinetic_energy": "La 85%"}, {"frequency_cm-1": 101, "symmetry": "A′ (⊥ b)", "relative_intensity": 0, "raman_active": true, "kinetic_energy": "La 86%"}, {"frequency_cm-1": 104, "symmetry": "A′ (⊥ b)", "relative_intensity": 1, "raman_active": true, "kinetic_energy": "La 96%"}, {"frequency_cm-1": 107, "symmetry": "A′ (⊥ b)", "relative_intensity": 2, "raman_active": true, "kinetic_energy": "La 92%"}, {"frequency_cm-1": 110, "symmetry": "A″ (∥ b)", "relative_intensity": 12, "raman_active": true, "kinetic_energy": "La 84%, P 16%"}, {"frequency_cm-1": 116, "symmetry": "A″ (∥ b)", "relative_intensity": 6, "raman_active": true, "kinetic_energy": "La 74%, P 26%"}, {"frequency_cm-1": 117, "symmetry": "A″ (∥ b)", "relative_intensity": 16, "raman_active": true, "kinetic_energy": "La 63%, P 37%"}, {"frequency_cm-1": 126, "symmetry": "A″ (∥ b)", "relative_intensity": 0, "raman_active": true, "kinetic_energy": "La 85%, P 15%"}, {"frequency_cm-1": 130, "symmetry": "A′ (⊥ b)", "relative_intensity": 0, "raman_active": true, "kinetic_energy": "La 64%, P 36%"}, {"frequency_cm-1": 133, "symmetry": "A″ (∥ b)", "relative_intensity": 2, "raman_active": true, "kinetic_energy": "P 52%, La 48%"}, {"frequency_cm-1": 137, "symmetry": "A′ (⊥ b)", "relative_intensity": 14, "raman_active": true, "kinetic_energy": "La 85%"}, {"frequency_cm-1": 138, "symmetry": "A″ (∥ b)", "relative_intensity": 2, "raman_active": true, "kinetic_energy": "La 86%"}, {"frequency_cm-1": 139, "symmetry": "A′ (⊥ b)", "relative_intensity": 22, "raman_active": true, "kinetic_energy": "P 51%, La 49%"}, {"frequency_cm-1": 153, "symmetry": "A″ (∥ b)", "relative_intensity": 39, "raman_active": true, "kinetic_energy": "P 78%, La 22%", "motion": "shifts P₃ groups"}, {"frequency_cm-1": 158, "symmetry": "A′ (⊥ b)", "relative_intensity": 79, "raman_active": true, "kinetic_energy": "P 85%"}, {"frequency_cm-1": 160, "symmetry": "A′ (⊥ b)", "relative_intensity": 100, "raman_active": true, "kinetic_energy": "P 84%, La 16%"}, {"frequency_cm-1": 163, "symmetry": "A″ (∥ b)", "relative_intensity": 7, "raman_active": true, "kinetic_energy": "P 87%"}, {"frequency_cm-1": 167, "symmetry": "A′ (⊥ b)", "relative_intensity": 26, "raman_active": true, "kinetic_energy": "P 88%"}, {"frequency_cm-1": 171, "symmetry": "A″ (∥ b)", "relative_intensity": 0, "raman_active": true, "kinetic_energy": "P 85%, La 15%"}, {"frequency_cm-1": 172, "symmetry": "A′ (⊥ b)", "relative_intensity": 13, "raman_active": true, "kinetic_energy": "P 90%"}, {"frequency_cm-1": 173, "symmetry": "A″ (∥ b)", "relative_intensity": 50, "raman_active": true, "kinetic_energy": "P 84%, La 16%", "motion": "stretches La–P"}, {"frequency_cm-1": 175, "symmetry": "A′ (⊥ b)", "relative_intensity": 10, "raman_active": true, "kinetic_energy": "P 93%", "motion": "turns P₃ groups"}, {"frequency_cm-1": 180, "symmetry": "A″ (∥ b)", "relative_intensity": 32, "raman_active": true, "kinetic_energy": "P 90%"}, {"frequency_cm-1": 186, "symmetry": "A′ (⊥ b)", "relative_intensity": 58, "raman_active": true, "kinetic_energy": "P 91%", "motion": "stretches La–P"}, {"frequency_cm-1": 186, "symmetry": "A″ (∥ b)", "relative_intensity": 7, "raman_active": true, "kinetic_energy": "P 89%", "motion": "stretches La–P"}, {"frequency_cm-1": 197, "symmetry": "A′ (⊥ b)", "relative_intensity": 79, "raman_active": true, "kinetic_energy": "P 87%", "motion": "stretches La–P"}, {"frequency_cm-1": 199, "symmetry": "A″ (∥ b)", "relative_intensity": 94, "raman_active": true, "kinetic_energy": "P 85%, La 15%", "motion": "stretches La–P"}, {"frequency_cm-1": 200, "symmetry": "A″ (∥ b)", "relative_intensity": 19, "raman_active": true, "kinetic_energy": "P 89%", "motion": "stretches La–P"}, {"frequency_cm-1": 207, "symmetry": "A″ (∥ b)", "relative_intensity": 35, "raman_active": true, "kinetic_energy": "P 89%", "motion": "stretches La–P"}, {"frequency_cm-1": 209, "symmetry": "A′ (⊥ b)", "relative_intensity": 62, "raman_active": true, "kinetic_energy": "P 88%", "motion": "stretches La–P"}, {"frequency_cm-1": 209, "symmetry": "A′ (⊥ b)", "relative_intensity": 20, "raman_active": true, "kinetic_energy": "P 92%", "motion": "stretches La–P"}, {"frequency_cm-1": 221, "symmetry": "A″ (∥ b)", "relative_intensity": 3, "raman_active": true, "kinetic_energy": "P 93%", "motion": "stretches La–P"}, {"frequency_cm-1": 221, "symmetry": "A′ (⊥ b)", "relative_intensity": 30, "raman_active": true, "kinetic_energy": "P 95%", "motion": "turns P₃ groups"}, {"frequency_cm-1": 224, "symmetry": "A″ (∥ b)", "relative_intensity": 3, "raman_active": true, "kinetic_energy": "P 91%", "motion": "stretches La–P"}, {"frequency_cm-1": 228, "symmetry": "A′ (⊥ b)", "relative_intensity": 9, "raman_active": true, "kinetic_energy": "P 95%", "motion": "bends P₅ groups"}, {"frequency_cm-1": 236, "symmetry": "A″ (∥ b)", "relative_intensity": 19, "raman_active": true, "kinetic_energy": "P 92%", "motion": "stretches La–P"}, {"frequency_cm-1": 239, "symmetry": "A′ (⊥ b)", "relative_intensity": 98, "raman_active": true, "kinetic_energy": "P 93%", "motion": "bends P₅ groups"}, {"frequency_cm-1": 242, "symmetry": "A′ (⊥ b)", "relative_intensity": 24, "raman_active": true, "kinetic_energy": "P 98%", "motion": "stretches La–P"}, {"frequency_cm-1": 248, "symmetry": "A″ (∥ b)", "relative_intensity": 0, "raman_active": true, "kinetic_energy": "P 98%", "motion": "bends P₅ groups"}, {"frequency_cm-1": 251, "symmetry": "A′ (⊥ b)", "relative_intensity": 13, "raman_active": true, "kinetic_energy": "P 95%", "motion": "bends P₅ groups"}, {"frequency_cm-1": 254, "symmetry": "A″ (∥ b)", "relative_intensity": 9, "raman_active": true, "kinetic_energy": "P 97%", "motion": "bends P₅ groups"}, {"frequency_cm-1": 261, "symmetry": "A′ (⊥ b)", "relative_intensity": 18, "raman_active": true, "kinetic_energy": "P 93%", "motion": "turns P₃ groups"}, {"frequency_cm-1": 262, "symmetry": "A″ (∥ b)", "relative_intensity": 41, "raman_active": true, "kinetic_energy": "P 93%", "motion": "turns P₃ groups"}, {"frequency_cm-1": 269, "symmetry": "A′ (⊥ b)", "relative_intensity": 40, "raman_active": true, "kinetic_energy": "P 97%", "motion": "stretches La–P"}, {"frequency_cm-1": 273, "symmetry": "A″ (∥ b)", "relative_intensity": 0, "raman_active": true, "kinetic_energy": "P 97%", "motion": "bends P₃ groups"}, {"frequency_cm-1": 278, "symmetry": "A′ (⊥ b)", "relative_intensity": 16, "raman_active": true, "kinetic_energy": "P 99%", "motion": "bends P₅ groups"}, {"frequency_cm-1": 285, "symmetry": "A″ (∥ b)", "relative_intensity": 1, "raman_active": true, "kinetic_energy": "P 98%", "motion": "bends P₅ groups"}, {"frequency_cm-1": 332, "symmetry": "A″ (∥ b)", "relative_intensity": 0, "raman_active": true, "kinetic_energy": "P 99%", "motion": "stretches P–P"}, {"frequency_cm-1": 338, "symmetry": "A′ (⊥ b)", "relative_intensity": 23, "raman_active": true, "kinetic_energy": "P 99%", "motion": "stretches P–P"}, {"frequency_cm-1": 377, "symmetry": "A′ (⊥ b)", "relative_intensity": 14, "raman_active": true, "kinetic_energy": "P 100%", "motion": "stretches P–P"}, {"frequency_cm-1": 379, "symmetry": "A″ (∥ b)", "relative_intensity": 0, "raman_active": true, "kinetic_energy": "P 100%", "motion": "stretches P–P"}, {"frequency_cm-1": 404, "symmetry": "A′ (⊥ b)", "relative_intensity": 67, "raman_active": true, "kinetic_energy": "P 100%", "motion": "stretches P–P"}, {"frequency_cm-1": 405, "symmetry": "A″ (∥ b)", "relative_intensity": 2, "raman_active": true, "kinetic_energy": "P 100%", "motion": "stretches P–P"}, {"frequency_cm-1": 415, "symmetry": "A′ (⊥ b)", "relative_intensity": 0, "raman_active": true, "kinetic_energy": "P 100%", "motion": "stretches P–P"}, {"frequency_cm-1": 415, "symmetry": "A″ (∥ b)", "relative_intensity": 28, "raman_active": true, "kinetic_energy": "P 100%", "motion": "stretches P–P"}, {"frequency_cm-1": 424, "symmetry": "A′ (⊥ b)", "relative_intensity": 66, "raman_active": true, "kinetic_energy": "P 100%", "motion": "stretches P–P"}, {"frequency_cm-1": 426, "symmetry": "A″ (∥ b)", "relative_intensity": 3, "raman_active": true, "kinetic_energy": "P 100%", "motion": "stretches P–P"}, {"frequency_cm-1": 440, "symmetry": "A′ (⊥ b)", "relative_intensity": 55, "raman_active": true, "kinetic_energy": "P 100%", "motion": "stretches P–P"}, {"frequency_cm-1": 441, "symmetry": "A″ (∥ b)", "relative_intensity": 4, "raman_active": true, "kinetic_energy": "P 100%", "motion": "stretches P–P"}]}, "ground_state": {"method": "r²SCAN", "program": "dft", "energy_above_hull_meV_per_atom": 0, "magnetic_order": "none"}, "notes_on_the_results": {"notes": ["The second strongest line, at 239 cm⁻¹, is 98% as strong as the strongest, so a small error could make them change places.", "The Born charges, as means over directions and each element's atoms, are 3.91 for La and −1.95 for P. A line's dipole needn't follow from the mean Born charges, since their principal values run from 2.90 to 5.04 for La and from −3.76 to 1.19 for P.", "The remaining notes are on the crystal's structure and ground state.", "At its size, the gap in r²SCAN is typically 20 to 40% too narrow, by our tests, and can be under half the real one."]}, "run_times": {"this_property": ["r²SCAN DFPT Γ-point phonons, permittivity and Born charges with their ground state (24 atoms, 48 k-points, further k-points of its own for the field's response): 2.6 min on 16 vCPUs (AMD EPYC)."]}}